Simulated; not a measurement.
{"formula": "ScMgIr2", "space_group": "Fm-3m", "property": "optical response and colour of a metal", "method": {"name": "r²SCAN", "program": "dft", "known_error": "In our tests on 21 metals, its reflectance near 633 nm missed the measured one by 4 percentage points in the median, but by 19 to 28 in copper, TiN and AuAl₂, and in an earlier test by 38 in VN."}, "notes": ["The spectrum is that of independent particles, without local fields or spin–orbit coupling. The free electrons' damping isn't calculated, but taken as 0.1 eV. The transitions between bands are smeared by 0.1 eV, and their lifetimes, which would smooth peaks and dips, are left out.", "A reflectance is a flat surface's at normal incidence, and the colour is that of its mirror reflection in daylight. They and ε are means over polarisations. The film is free-standing and has that mean ε, and the sunlight is AM1.5G. The sphere is far smaller than the wavelength, and a value for a range is a mean over photon energy. The dip is the lowest clear local minimum from 390 to 750 nm, and its place is only rough.", "The lowest plasmon is taken as the first energy at which ε₁ rises through zero with an ε₂ under 2, or under 5 if that zero is sharp. The strongest peak of energy loss can lie far higher. Over 8 eV ε₁ often grazes zero, so the plasmon can be many eV wide, and another zero could have counted. Its energy hasn't been tested against measurement."], "values": {"unscreened_plasma_energy_of_free_electrons_eV": 7.18, "lowest_plasmon_eV": 12.27, "interband_onset_eV": null, "reflectance_percent": {"450 nm": 48, "550 nm": 46, "633 nm": 61, "650 nm": 61}, "permittivity_at_633_nm": {"ε1": -7.6, "ε2": 15}, "dip_in_reflectance": {"wavelength_nm": 540, "reflectance_percent": 45}, "interband_ε2": {"0.5 eV": 16, "0.75 eV": 9.7, "1 eV": 9.8, "1.25 eV": 10, "1.5 eV": 17, "2 eV": 14, "3 eV": 9.2, "5 eV": 14}, "plasmonic_quality_−ε1/ε2_at_633_nm": 0.49, "colour_CIELAB": {"L*": 77, "a*": 9, "b*": 4, "C*": 10}, "sunlight_absorbed_by_an_opaque_piece_percent": 36, "daylight_through_a_10_nm_film_percent": 35, "absorption_of_a_small_sphere_in_water_um2_per_um3": {"400 to 700 nm": 22, "700 to 1350 nm": 6.2}, "mean_interband_ε2_from_800_to_2500_nm": 11}, "structure": {"cell": {"a": 6.304}, "sites": [["Sc", "4a", 0, 0, 0], ["Mg", "4b", 0.5, 0.5, 0.5], ["Ir", "8c", 0.25, 0.25, 0.25]], "relaxed_in": "r²SCAN", "starting_structure": "a calculated one from the Open Quantum Materials Database"}, "ground_state": {"method": "r²SCAN", "program": "dft", "energy_above_hull_meV_per_atom": 10, "magnetic_order": "none"}, "notes_on_the_results": {"notes": ["The mean ε₁ first rises through zero at 3.21 eV, but with an ε₂ of 7.6 that is too damped to count as a plasmon. The lowest zero that is sharp, or has little loss, is the plasmon at 12.27 eV.", "Up to 8 eV, the mean ε₂ of the transitions between bands has local peaks of 19 at 1.7 eV and 18 at 4.8 eV. It is already over 1 at 0.3 eV, the lowest energy that is looked at, so no onset is given. A clear window, in which it stays under 1 just above the plasmon, is looked for only where the plasmon lies under 5 eV.", "Between 0.5 and 5 eV, a small sphere of it in water absorbs with its most prominent peak at 3.20 eV, where its cross-section for each volume is 37 μm² per μm³ and ε is −0.14 + 7.7i. The sphere's plasmon needs ε₁ near −3.5 and a small ε₂."]}, "run_times": {"this_property": ["r²SCAN single point with independent-particle optics (4 atoms, 1,024 k-points, 63 bands, k·p interpolation between the k-points): 19 s on 4 vCPUs (AMD EPYC)."]}}